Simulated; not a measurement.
{"formula": "PuB2O6", "space_group": "C2", "property": "orbital make-up of the electronic states", "method": {"name": "r²SCAN+rVV10, with Löwdin's projections of the states", "program": "our DFT code", "known_error": "In our tests on 61 crystals, our DFT code and VASP agreed within 0.05 eV on a centre and 1 point on a share nine times in ten, but another choice of orbitals often changes a share by 10 to 60% of itself, and typically moves a centre by 0.1 eV, or by 0.3 for an early metal's d and 0.7 for a metal's p."}, "notes": ["Our DFT code projects the states on free atoms' orbitals, made orthogonal by Löwdin's method, and our own script averages over energy, so counts and shares are approximate.", "A shell's centre is the mean energy of the middle 80% of its filled states, over all its element's atoms, and its marks are the means around their 10% and 90% points. Its count includes its share of the bonds, so a formally empty shell has one too.", "What a shell has below the lowest energy that is counted, as in the 2s bands of N, O and F, is left out, so its count can be short.", "Energies are from the valence-band top, and states are counted down to −12 eV. A shell may have gaps between its marks, so its centre is a mean and needn't be a level. Weight in a distant band can pull a mark far out, and the centre too.", "In reality the 5f states of Pu are much changed by spin–orbit coupling and by correlation, which are left out, so their figures are only a rough guide.", "The shares of the highest filled and the lowest empty state are means over any states that are degenerate with them. Those within 0.3 eV can differ, since a flatter band nearby can outweigh that state.", "The rest of the states lies in shells that aren't named, such as most elements' outer s, or in no orbital, as between the atoms. Most metals' empty p shells aren't projected on, so their neighbours' counts and shares take in part of that weight.", "The d shell of Pu is wide enough to take in part of the neighbours' states, so its weight in the filled states can be too high.", "The remaining notes are on the crystal's structure and ground state.", "A partly filled 5f shell has several states in r²SCAN, and a calculation can end in one that is up to 0.1 eV per atom above the lowest, with another gap and another ranking of the magnetic orders.", "r²SCAN puts the filled 5f levels of plutonium too high and the empty ones too low, so the real gap may be much wider than r²SCAN's, as it was by 1.5 to 2 eV in our tests of three dioxides.", "r²SCAN+rVV10 can choose the wrong magnetic order, or give one to a crystal that really has none."], "caution": "The crystal's structure or ground state is in some doubt; see the notes after the results.", "values": {"filled_shells": {"Pu 6d": {"electrons_per_atom": 1.5, "centre_eV": -3.58, "lower_mark_eV": -5.4, "upper_mark_eV": -2.2}, "Pu 5f": {"electrons_per_atom": 4.8, "centre_eV": -1.55, "lower_mark_eV": -3.2, "upper_mark_eV": -0.2}, "B 2p": {"electrons_per_atom": 1.1, "centre_eV": -5.15, "lower_mark_eV": -8.1, "upper_mark_eV": -2.2}, "O 2p": {"electrons_per_atom": 4.6, "centre_eV": -3.08, "lower_mark_eV": -6.7, "upper_mark_eV": -1.1}}, "shares_within_0.3_eV_of_the_valence_band_top_percent": {"Pu 5f": 77, "O 2p": 20, "the rest": 2}, "shares_within_0.3_eV_of_the_conduction_band_bottom_percent": {"Pu 5f": 94, "O 2p": 4, "B 2p": 1, "the rest": 1}, "shares_of_the_highest_filled_state_percent": {"Pu 5f": 60, "O 2p": 36, "the rest": 3}, "shares_of_the_lowest_empty_state_percent": {"Pu 5f": 98, "O 2p": 1, "the rest": 1}, "other_spins_edge_below_the_valence_band_top_eV": 0.57, "other_spins_edge_above_the_conduction_band_bottom_eV": 0.38, "top_and_bottom_have_opposite_spins": false}, "structure": {"cell": {"a": 10.388, "b": 4.17, "c": 5.562, "beta": 109.21}, "sites": [["Pu", "2a", 0, 0, 0], ["B", "4c", 0.2002, 0.6007, 0.3951], ["O", "4c", 0.1007, 0.4912, 0.1953], ["O", "4c", 0.1017, 0.997, 0.8059], ["O", "4c", 0.2152, 0.9314, 0.4013]], "relaxed_in": "r²SCAN+rVV10", "starting_structure": "a guess, made by putting other elements into another crystal's structure, and relaxing or resizing it with learned potentials"}, "ground_state": {"method": "r²SCAN+rVV10", "program": "our DFT code", "energy_above_hull_meV_per_atom": 0, "magnetic_order": "ferromagnetic", "kind_of_order_is_decided_in_this_method": false}, "notes_on_the_results": {"notes": ["The remaining notes are on the crystal's structure and ground state.", "The ground state's moments on plutonium are the spins alone, without the orbital moments that spin–orbit coupling brings. The real moments on plutonium, and their order, may be quite different, or they may vanish.", "The magnetic order is undecided, since the lowest states are too close to rank with confidence."]}, "run_times": {"this_property": ["Our DFT code, r²SCAN+rVV10 single point with density of states (9 atoms, 245 k-points, 2,475-point k-mesh for the density of states, spin-polarised): 2.1 min on 16 vCPUs (Intel Xeon)."]}}